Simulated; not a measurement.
{"formula": "YSc2HfS6", "space_group": "R3", "property": "plasma frequency and Fermi velocity", "method": {"name": "r²SCAN", "program": "The DFT code and BoltzTraP2 26.3.1", "known_error": "In our tests on 28 metals, its plasma frequencies missed the measured ones by 13% in the median and were mostly too high, most of all in the magnets Fe and FeSn, at 1.7 and 2.6 times the measured."}, "notes": ["BoltzTraP2 interpolated the bands from 172 irreducible k-points. The sums over the Fermi surface are at 300 K, without spin–orbit coupling. The plasma frequency is Drude's, unscreened. All electrons are taken to have one mean free path λ, which isn't calculated. Correlations that make electrons heavier are left out.", "These are the figures of the magnetic order that is given, and can change much with that order."], "caution": "The crystal's structure or ground state is in some doubt; see the notes after the results.", "values": {"plasma_frequency_eV": 1.5, "rms_fermi_velocity_1e5_m_per_s": 1.93, "resistivity_times_mean_free_path_1e-16_ohm_m2": 46.9, "lowest_plasma_frequency_eV": 1.32, "highest_plasma_frequency_eV": 1.58, "resistivity_times_mean_free_path_along_best_axis_1e-16_ohm_m2": 40.4, "resistivity_times_mean_free_path_along_worst_axis_1e-16_ohm_m2": 68.8, "spin_polarisation_of_current_percent": 75}, "structure": {"cell": {"a": 6.532, "c": 17.925}, "sites": [["Y", "3a", 0, 0, 0], ["Sc", "3a", 0, 0, 0.1922], ["Sc", "3a", 0, 0, 0.6942], ["Hf", "3a", 0, 0, 0.5064], ["S", "9b", 0.0032, 0.3204, 0.1017], ["S", "9b", 0.0414, 0.687, 0.2651]], "relaxed_in": "r²SCAN", "starting_structure": "a calculated one from the Alexandria database"}, "ground_state": {"method": "r²SCAN", "program": "dft", "energy_above_hull_meV_per_atom": 83, "magnetic_order": "ferromagnetic", "kind_of_order_is_decided_in_this_method": false}, "notes_on_the_results": {"notes": ["The plasma frequency is 1.58 eV in the ab plane and 1.32 along c, with a root mean square of 1.50.", "The resistivity times λ is 40.4 × 10⁻¹⁶ Ω m² in the ab plane and 68.8 along c, with a harmonic mean of 46.9.", "The mean plasma frequency is 1.40 eV for the majority spin and 0.53 eV for the minority spin, which add in squares. In these sums the two spins have 0.36 and 0.15 states per eV and atom, with root-mean-square velocities of 2.15 and 1.25 × 10⁵ m/s. With one relaxation time, the current's spin polarisation is 75%, in favour of the majority spin.", "The remaining notes are on the crystal's structure and ground state.", "The magnetic order is undecided, since the lowest states are too close to rank with confidence. DFT often gives a metal weak moments that the real one lacks, so this one's may not be real."]}, "run_times": {"this_property": ["r²SCAN single point with band energies, 3 runs (10 atoms, 432 k-points, spin-polarised): from 21 s (bands at 172 k-points) to 59 s (bands at 320 k-points) on 16 vCPUs (AMD EPYC), summing to 1.7 min.", "BoltzTraP2, band interpolation and Boltzmann transport, 2 runs (10 atoms, 5 bands): 3 s (60 irreducible k-points) and 3 s (172 irreducible k-points) on 4 vCPUs (Intel Xeon).", "Together these used 28 vCPU-minutes."]}}